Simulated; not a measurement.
{"formula": "Cu2SnP", "space_group": "Pmmn", "property": "optical response and colour of a metal", "method": {"name": "r²SCAN", "program": "dft", "known_error": "In our tests on 21 metals, its reflectance near 633 nm missed the measured one by 4 percentage points in the median, but by 19 to 28 in copper, TiN and AuAl₂, and in an earlier test by 38 in VN."}, "notes": ["The spectrum is that of independent particles, without local fields or spin–orbit coupling. The free electrons' damping isn't calculated, but taken as 0.1 eV. The transitions between bands are smeared by 0.1 eV, and their lifetimes, which would smooth peaks and dips, are left out.", "A reflectance is a flat surface's at normal incidence, and the colour is that of its mirror reflection in daylight. They and ε are means over polarisations. The film is free-standing and has that mean ε, and the sunlight is AM1.5G. The sphere is far smaller than the wavelength, and a value for a range is a mean over photon energy.", "r²SCAN puts the filled d bands of Cu too high, so any transitions from them begin too low, in a true metal by some tenths of an eV.", "The lowest plasmon is taken as the first energy at which ε₁ rises through zero with an ε₂ under 2, or under 5 if that zero is sharp. The strongest peak of energy loss can lie far higher. Over 8 eV ε₁ often grazes zero, so the plasmon can be many eV wide, and another zero could have counted. Its energy hasn't been tested against measurement.", "The remaining notes are on the crystal's structure and ground state.", "r²SCAN puts grey tin, the reference for Sn, about 0.1 eV per atom too far below white tin, the metal (against the real difference in Mehl et al., arXiv:2010.07168). So a metal's formation energy can be about 0.1 eV too high for each Sn atom, as our fit to measured intermetallics also finds, with a wide scatter. That changes its energy above the hull only where elemental Sn is a competing phase."], "structure": {"origin_choice": 2, "cell": {"a": 3.897, "b": 4.98, "c": 6.723}, "sites": [["Cu", "4e", 0.25, 0.0033, 0.2003], ["Sn", "2a", 0.25, 0.25, 0.5843], ["P", "2b", 0.25, 0.75, 0.8995]], "relaxed_in": "r²SCAN", "starting_structure": "a calculated one from the Alexandria database"}, "values": {"unscreened_plasma_energy_of_free_electrons_eV": 6.3, "least_unscreened_plasma_energy_over_polarisations_eV": 5.77, "polarisation_of_plasmon_and_onset": "along a", "lowest_plasmon_eV": 16.44, "interband_onset_eV": null, "reflectance_percent": {"450 nm": 67, "550 nm": 72, "633 nm": 75, "650 nm": 75}, "permittivity_at_633_nm": {"ε1": -20, "ε2": 22}, "interband_ε2": {"0.5 eV": 91, "0.75 eV": 70, "1 eV": 57, "1.25 eV": 47, "1.5 eV": 30, "2 eV": 21, "3 eV": 9.6, "5 eV": 7.2}, "plasmonic_quality_−ε1/ε2_at_633_nm": 0.89, "colour_CIELAB": {"L*": 88, "a*": -1, "b*": 4, "C*": 4}, "sunlight_absorbed_by_an_opaque_piece_percent": 25, "daylight_through_a_10_nm_film_percent": 20, "width_of_hyperbolic_range_eV": 0.0, "absorption_of_a_small_sphere_in_water_um2_per_um3": {"400 to 700 nm": 14, "700 to 1350 nm": 2.7}, "mean_interband_ε2_from_800_to_2500_nm": 58}, "ground_state": {"method": "r²SCAN", "program": "dft", "energy_above_hull_meV_per_atom": 110, "magnetic_order": "none"}, "notes_on_the_results": {"notes": ["The free electrons' plasma energy is 6.30 eV (6.6 along a, 5.8 along b and 6.5 along c). The plasmon is given for light polarised along a, where the crystal conducts best. With the transitions between bands, the lowest plasmon lies at 16.44 eV, where that polarisation's ε₁ rises through zero and ε₂, with the free electrons' part, is 0.48.", "For light polarised along a, the ε₂ of the transitions between bands is already over 1 at 0.3 eV, the lowest energy that is looked at, so no onset is given. A clear window, in which it stays under 1 just above the plasmon, is looked for only where the plasmon lies under 5 eV.", "At 633 nm, depending on the polarisation, it reflects 74% along a, 75% along b and 76% along c, a contrast of 2 points.", "The absorption of a small sphere of it in water has no strong, clear peak between 0.5 and 5 eV, but rises to 75 μm² per μm³ by 5 eV. The sphere's plasmon needs ε₁ near −3.5 and a small ε₂."]}, "run_times": {"this_property": ["r²SCAN single point with independent-particle optics (8 atoms, 480 k-points, 240-point k-mesh for the optics, 98 bands, k·p interpolation between the k-points): 65 s on 4 vCPUs (AMD EPYC)."]}}